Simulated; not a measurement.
{"formula": "Sr2Si", "space_group": "Pnma", "property": "orbital make-up of the electronic states", "method": {"name": "r²SCAN, with Löwdin's projections of the states", "program": "our DFT code", "known_error": "In our tests on 61 crystals, our DFT code and VASP agreed within 0.05 eV on a centre and 1 point on a share nine times in ten, but another choice of orbitals often changes a share by 10 to 60% of itself, and typically moves a centre by 0.1 eV, or by 0.3 for an early metal's d and 0.7 for a metal's p."}, "notes": ["Our DFT code projects the states on free atoms' orbitals, made orthogonal by Löwdin's method, and our own script averages over energy, so counts and shares are approximate.", "A shell's centre is the mean energy of the middle 80% of its filled states, over all its element's atoms, and its marks are the means around their 10% and 90% points. Its count includes its share of the bonds, so a formally empty shell has one too.", "Energies are from the valence-band top, and states are counted down to −17 eV. A shell may have gaps between its marks, so its centre is a mean and needn't be a level. Weight in a distant band can pull a mark far out, and the centre too.", "The shares of the highest filled and the lowest empty state are means over any states that are degenerate with them. Those within 0.3 eV can differ, since a flatter band nearby can outweigh that state.", "The rest of the states lies in shells that aren't named, such as most elements' outer s, or in no orbital, as between the atoms. Most metals' empty p shells aren't projected on, so their neighbours' counts and shares take in part of that weight.", "The empty d shell of Sr is projected on for the shares, and not for the counts.", "The d shell of Sr is wide enough to take in part of the neighbours' states, so its weight in the filled states can be too high."], "values": {"filled_shells": {"Si 3p": {"electrons_per_atom": 4.4, "centre_eV": -0.84, "lower_mark_eV": -1.9, "upper_mark_eV": -0.3}}, "shares_within_0.3_eV_of_the_valence_band_top_percent": {"Si 3p": 65, "Sr 4d": 30, "the rest": 5}, "shares_within_0.3_eV_of_the_conduction_band_bottom_percent": {"Sr 4d": 81, "Si 3p": 7, "the rest": 11}, "shares_of_the_highest_filled_state_percent": {"Si 3p": 89, "Sr 4d": 6, "the rest": 5}, "shares_of_the_lowest_empty_state_percent": {"Sr 4d": 85, "Si 3p": 1, "the rest": 14}}, "structure": {"cell": {"a": 8.126, "b": 5.142, "c": 9.584}, "sites": [["Sr", "4c", 0.0178, 0.25, 0.1736], ["Sr", "4c", 0.1505, 0.25, 0.5787], ["Si", "4c", 0.2529, 0.25, 0.8986]], "relaxed_in": "r²SCAN", "starting_structure": "a measured one from the Crystallography Open Database"}, "ground_state": {"method": "r²SCAN", "program": "our DFT code", "energy_above_hull_meV_per_atom": 0, "magnetic_order": "none"}, "notes_on_the_results": {"notes": ["The remaining notes are on the crystal's structure and ground state.", "At its size, the gap in r²SCAN is typically 20 to 40% too narrow, by our tests, and can be under half the real one."]}, "run_times": {"this_property": ["Our DFT code, r²SCAN single point with density of states, 2 runs (12 atoms, 72 k-points, 462-point k-mesh for the density of states): 16 to 32 s each on 16 vCPUs.", "Of these, the runs added for the analysis of the shells used 4.3 vCPU-minutes.", "Of these, the runs added for the analysis of the band edges used 8.5 vCPU-minutes."]}}